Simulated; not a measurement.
{"material": "amorphous B₇₅C₂₅ at 2.487 g/cm³", "family": "covalent amorphous films", "design": {"base": "B", "second": "C", "second_percent": 25, "third": null, "third_percent": 0, "fourth": null, "fourth_percent": 0, "packing": 93}, "nominal_atomic_percent": {"B": 75.0, "C": 25.0}, "method": "One cell of this glass, which learned potentials quenched from the melt and DFT then relaxed. One cell's values scatter about the glass's. Springs hindered gas molecules from forming while it was hot, and where there is Si they also hinder any O from bonding to C or H. The density is an input. So fast a quench leaves far more dangling bonds than a real film has, and the composition may really crystallise or unmix. VASP then calculated the cells in r²SCAN+rVV10 at one k-point, without spin. A cell counts as relaxed if no force is over 0.15 eV/Å. A learned potential proposes how the ions follow a strain or a field, and directions in which it slides are pinned. That can leave one cell's modulus a fifth too high. The moduli are Voigt's averages, an upper bound. Neighbours are counted within 0.4 Å of the sum of their covalent radii but not across four-membered rings, and their means are over the atoms other than hydrogen. The mean bond length averages each kind of bond's median, and leaves out bonds to hydrogen. The formation energy is from the elements' crystals and molecules, whose runs had their own cutoff and k-meshes, with no correction. The electrons' responses are plain r²SCAN's. The spectrum is of independent electrons on a finer mesh, with the empty bands raised by HSE06's shift. The index is at 633 nm, from ε∞ in a finite field, with that spectrum's dispersion. A defect's absorption can pull a cell's index below √ε∞.", "check_against_measurements": {"summary": "Against measurements on deposited films, at their measured densities, this method's mean error, and its root-mean-square error in a change, were: Young's modulus 15% high and 31% (9 cases, and 4 with no value); index 31% high and 76% (10 cases, and 7 with no value); dielectric constant κ 4% low and 23% (13 cases, and 1 with no value). Over amorphous materials of all sorts, they were 1% high and 2% for 50 bond lengths, and 1% high and 13% for 53 coordination numbers. The index did no better than predicting no change. No formation energy or thermal conductivity was compared.", "properties": {"Young's modulus": {"bar": "missed, with an error in a change of 31%, against a bar of 22% and 143% for predicting no change", "least_change_taken_as_resolved": "37%"}, "dielectric constant κ": {"bar": "missed, with an error in a change of 23%, against a bar of 15% and 40% for predicting no change", "least_change_taken_as_resolved": "27%"}, "mean bond length": {"bar": "missed, with an error in a change of 2.7% among films, against a bar of 2% and 22% for predicting no change", "least_change_taken_as_resolved": "4%"}, "mean coordination number": {"bar": "missed, with an error in a change of 13% (15% among films), against a bar of 10% and 69% for predicting no change", "least_change_taken_as_resolved": "17%"}}, "failed": {"refractive index": "an error in a change of 76%, against a bar of 3.5% and 18% for predicting no change"}}, "atoms_in_the_cell": {"B": 74, "C": 25}, "density_g_per_cm3": 2.487, "youngs_modulus_gpa": 389.895, "mean_coordination": 4.929, "mean_bond_length_angstrom": 1.715, "formation_energy_ev_per_atom": 0.274, "pressure_gpa": -0.403, "bulk_modulus_gpa": 217.605, "shear_modulus_gpa": 162.271, "failures": [], "structure_from_the_learned_potential": {"cubic_cell_side_angstrom": 9.023, "positions_angstrom": {"B": [[3.093, 4.261, 8.216], [3.636, 7.683, 0.683], [0.153, 0.201, 5.28], [1.541, 1.848, 7.908], [3.334, 4.333, 3.59], [1.715, 4.436, 4.071], [7.18, 1.333, 0.171], [6.433, 0.009, 5.042], [5.204, 0.87, 8.372], [7.778, 2.767, 1.936], [4.04, 6.144, 7.289], [7.668, 3.239, 4.479], [0.554, 2.854, 5.739], [6.097, 3.531, 5.34], [2.554, 7.13, 6.99], [1.001, 7.76, 2.917], [2.31, 5.623, 3.023], [3.84, 7.994, 7.843], [2.134, 6.506, 0.831], [5.631, 7.401, 2.905], [2.714, 3.699, 5.197], [0.122, 5.436, 2.729], [4.598, 3.646, 2.488], [7.786, 5.156, 0.215], [8.94, 6.012, 5.348], [6.825, 4.274, 1.483], [2.275, 7.973, 8.63], [4.056, 1.88, 0.277], [1.656, 5.103, 8.845], [4.939, 1.224, 2.625], [3.527, 1.732, 6.997], [2.83, 3.762, 2.048], [1.282, 6.631, 8.069], [7.73, 6.829, 8.823], [3.562, 6.566, 4.83], [6.261, 2.386, 8.177], [5.16, 1.188, 4.449], [0.133, 4.265, 4.703], [8.81, 8.215, 6.602], [7.268, 7.73, 7.288], [6.124, 4.184, 8.73], [1.828, 1.441, 2.993], [2.325, 1.814, 0.515], [0.814, 7.551, 5.007], [1.364, 4.602, 5.812], [2.157, 5.382, 7.187], [7.807, 1.751, 7.327], [4.983, 6.923, 8.713], [2.611, 1.435, 4.734], [6.544, 1.013, 3.416], [1.509, 0.43, 8.869], [0.413, 2.927, 1.16], [0.451, 0.584, 1.134], [6.617, 3.556, 6.986], [7.13, 8.396, 3.368], [3.453, 0.662, 3.44], [5.204, 7.554, 5.315], [8.813, 8.497, 3.735], [7.773, 6.065, 6.726], [6.599, 4.683, 4.065], [4.174, 8.691, 2.238], [7.165, 6.176, 4.938], [3.21, 0.29, 0.521], [3.421, 8.65, 4.835], [8.575, 4.402, 1.598], [4.636, 5.142, 8.721], [3.129, 4.897, 0.77], [8.8, 3.803, 7.919], [5.817, 5.171, 5.558], [6.213, 2.799, 0.867], [7.586, 0.317, 6.305], [5.941, 8.904, 1.991], [4.28, 6.152, 1.1], [0.021, 1.211, 3.731]], "C": [[7.745, 2.093, 3.406], [4.96, 6.035, 2.526], [1.835, 2.572, 1.86], [4.723, 6.17, 5.895], [3.759, 5.874, 3.472], [0.224, 2.517, 7.242], [6.249, 0.031, 0.359], [2.421, 7.526, 5.391], [8.851, 7.122, 7.728], [4.837, 2.437, 1.555], [1.066, 1.573, 4.919], [0.808, 0.225, 2.61], [8.194, 5.357, 4.007], [1.29, 6.493, 2.227], [4.788, 8.998, 5.663], [6.413, 7.439, 4.363], [3.568, 2.516, 5.585], [0.355, 4.293, 0.228], [2.984, 2.647, 8.205], [4.355, 0.35, 7.084], [7.511, 4.684, 7.579], [8.497, 1.694, 0.862], [6.426, 7.687, 8.675], [5.792, 4.712, 2.654], [4.948, 2.54, 5.103]]}}, "structure_relaxed_by_dft": {"cubic_cell_side_angstrom": 9.023, "positions_angstrom": {"B": [[3.068, 4.271, 8.19], [3.631, 7.682, 0.699], [0.113, 0.223, 5.246], [1.476, 1.854, 7.91], [3.318, 4.31, 3.544], [1.749, 4.404, 4.073], [7.167, 1.324, 0.197], [6.497, 0.024, 4.991], [5.007, 0.638, 8.496], [7.768, 2.802, 1.929], [4.021, 6.133, 7.306], [7.731, 3.246, 4.47], [0.493, 2.834, 5.653], [6.136, 3.513, 5.34], [2.558, 7.18, 7.016], [1.049, 7.752, 3.024], [2.333, 5.717, 3.16], [3.846, 7.983, 7.892], [2.163, 6.486, 0.879], [5.632, 7.404, 2.937], [2.813, 3.753, 5.166], [0.049, 5.499, 2.672], [4.607, 3.678, 2.464], [7.817, 5.178, 0.193], [8.938, 6.008, 5.362], [6.827, 4.268, 1.457], [2.253, 7.972, 8.641], [4.004, 1.805, 0.282], [1.66, 5.11, 8.857], [4.943, 1.235, 2.649], [3.567, 1.752, 7.017], [2.933, 3.647, 1.939], [1.285, 6.639, 8.106], [7.74, 6.815, 8.826], [3.527, 6.469, 4.881], [6.408, 2.472, 8.186], [5.188, 1.154, 4.452], [0.226, 4.298, 4.658], [8.837, 8.185, 6.52], [7.307, 7.731, 7.286], [6.115, 4.254, 8.712], [1.781, 1.469, 3.055], [2.302, 1.803, 0.543], [0.791, 7.546, 4.975], [1.504, 4.707, 5.774], [2.161, 5.424, 7.197], [7.804, 1.712, 7.364], [4.985, 6.925, 8.701], [2.624, 1.403, 4.734], [6.547, 0.998, 3.401], [1.475, 0.432, 8.888], [0.406, 2.931, 1.171], [0.415, 0.534, 1.139], [6.559, 3.611, 6.971], [7.115, 8.374, 3.32], [3.426, 0.667, 3.412], [5.249, 7.549, 5.405], [8.762, 8.494, 3.707], [7.766, 6.068, 6.672], [6.634, 4.689, 4.064], [4.125, 8.702, 2.245], [7.167, 6.184, 4.943], [3.148, 0.297, 0.567], [3.335, 8.724, 4.928], [8.561, 4.415, 1.566], [4.624, 5.154, 8.709], [3.166, 4.868, 0.75], [8.772, 3.825, 7.897], [5.819, 5.17, 5.564], [6.191, 2.806, 0.846], [7.603, 0.299, 6.3], [5.933, 8.902, 1.997], [4.26, 6.152, 1.119], [0.005, 1.195, 3.69]], "C": [[7.752, 2.1, 3.373], [4.979, 6.034, 2.533], [1.812, 2.569, 1.871], [4.706, 6.156, 5.912], [3.782, 5.851, 3.473], [0.213, 2.561, 7.182], [6.224, 0.02, 0.329], [2.426, 7.525, 5.393], [8.864, 7.134, 7.689], [4.809, 2.439, 1.529], [1.066, 1.564, 4.879], [0.774, 0.19, 2.608], [8.217, 5.348, 3.995], [1.302, 6.476, 2.283], [4.761, 8.965, 5.673], [6.392, 7.449, 4.386], [3.628, 2.539, 5.609], [0.355, 4.266, 0.201], [2.921, 2.641, 8.192], [4.361, 0.374, 7.079], [7.47, 4.716, 7.567], [8.513, 1.685, 0.809], [6.444, 7.667, 8.679], [5.817, 4.705, 2.661], [4.995, 2.493, 5.126]]}}, "run_times": ["melt and quenches on learned NEPs in LAMMPS, and an anneal on PET-MAD-S 1.6, 6 runs (99 to 101 atoms): 3,976 to 6,648 s each on 4 vCPUs (AMD EPYC, Intel Xeon).", "r²SCAN+rVV10 relaxation in VASP, 6 runs (99 to 101 atoms): 394 to 711 s each on 16 vCPUs (AMD EPYC, Intel Xeon).", "r²SCAN response to a field in VASP, with no result, 3 runs: 1,580 to 2,939 s each on 16 vCPUs (AMD EPYC, Intel Xeon).", "r²SCAN+rVV10 elastic constants in VASP, 6 runs (99 to 101 atoms): 487 to 1,316 s each on 16 vCPUs (AMD EPYC, Intel Xeon).", "HSE06 levels in VASP, 4 runs (99 to 101 atoms): 51 to 86 s each on 16 vCPUs (AMD EPYC).", "r²SCAN optical spectrum in VASP, 4 runs (99 to 101 atoms): 162 to 529 s each on 16 vCPUs (AMD EPYC, Intel Xeon).", "r²SCAN response to a field in VASP (99 atoms): 614 s on 16 vCPUs (AMD EPYC).", "r²SCAN+rVV10 force constants in VASP (99 atoms): 452 s on 16 vCPUs (Intel Xeon)."]}